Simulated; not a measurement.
{"formula": "YbHgPb", "space_group": "P6_3/mmc", "property": "electron–phonon coupling and superconductivity", "method": {"name": "An attempt at harmonic phonons and their coupling to the electrons by linear response in r²SCAN, without spin–orbit coupling", "program": "dft", "known_error": "In our tests, several metals that have been made had an imaginary phonon in PBEsol, and of the 48 that didn't, three had one in r²SCAN."}, "notes": ["The remaining notes are on the crystal's structure and ground state.", "A real form can lie above another if it is made at high pressure or temperature. DFT can also misrank two forms, as r²SCAN puts rutile above anatase, and hcp Co above bcc.", "r²SCAN binds trivalent Yb too weakly, by about 0.6 eV for each Yb atom beyond its usual error, and divalent YbCl₂ by 0.4, in our tests against measurement. It also puts Yb's filled 4f levels too high, which narrows the gap of a compound of divalent Yb or closes it."], "caution": "The crystal's structure or ground state is in some doubt; see the notes after the results.", "values": {"electron_phonon_coupling_lambda": null, "superconducting_temperature_K": null}, "structure": {"cell": {"a": 5.083, "c": 7.201}, "sites": [["Yb", "2a", 0, 0, 0], ["Hg", "2c", "1/3", "2/3", 0.25], ["Pb", "2d", "1/3", "2/3", 0.75]], "relaxed_in": "r²SCAN", "starting_structure": "a calculated one from the Materials Project"}, "ground_state": {"method": "r²SCAN", "program": "dft", "energy_above_hull_meV_per_atom": 111, "magnetic_order": "none"}, "notes_on_the_results": {"notes": ["No value is given. In r²SCAN it has an imaginary harmonic phonon, of 7.8i meV at Γ. The crystal may distort, or be held by its atoms' own motion, or the functional may be wrong. In that phonon, Hg has 57% of the atoms' mean square displacement and Pb 42%. That displacement is 100% along c. Of the mean square motion between Hg and its nearest neighbours (Pb), nearly all is across the bonds. r²SCAN treats the f electrons of Yb as ordinary band electrons, which is wrong where they are nearly localised. Spin–orbit coupling is left out, which may matter with Yb, Hg and Pb.", "The remaining notes are on the crystal's structure and ground state.", "Another structure of this formula, one built by analogy with a form of EuHgPb, in space group P6_3mc, lies 77 meV per atom below the crystal.", "Spin–orbit coupling takes the ground state's density of states at the Fermi level from 0.74 to 1.58 per eV per atom. So large a change may come from a sharp peak, and is then unreliable."]}, "run_times": {"this_property": ["r²SCAN single point, 2 runs (6 atoms): 14 s (100 k-points) and 27 s (700 k-points) on 4 vCPUs (Intel Xeon).", "r²SCAN relaxation (6 atoms, 320 k-points, 6 steps): 24 s on 4 vCPUs (Intel Xeon).", "r²SCAN relaxation (6 atoms, 700 k-points, 5 steps): 13 s on 16 vCPUs (Intel Xeon).", "r²SCAN DFPT electron–phonon coupling with its ground state, Boltzmann resistivity and Eliashberg equations, stopped early after an imaginary phonon (6 atoms, 144 k-points, 18-point q-mesh): 3.4 min on 60 vCPUs (Intel Xeon).", "Together these used 3.6 vCPU-hours."]}}